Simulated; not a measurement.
{"formula": "BaLaS2", "space_group": "P6_3/mmc", "property": "band gap", "method": {"name": "HSE06, without phonons or spin–orbit coupling", "program": "dft", "known_error": "In our tests HSE06 closed several narrow gaps, of up to 0.3 eV, and an optical one of 0.75 eV. A zero can also be false where the real crystal has a lower symmetry."}, "notes": ["The calculation keeps the crystal's symmetry, so it could miss a gap that needs orbitals or charges to order, or atoms to pair."], "caution": "The crystal's structure or ground state is in some doubt; see the notes after the results.", "structure": {"cell": {"a": 4.241, "c": 14.543}, "sites": [["Ba", "2c", "1/3", "2/3", 0.25], ["La", "2a", 0, 0, 0], ["S", "4f", "1/3", "2/3", 0.6126]], "relaxed_in": "r²SCAN+rVV10", "starting_structure": "a calculated one from the Alexandria database"}, "values": {"band_gap_eV": 0.0}, "ground_state": {"method": "r²SCAN+rVV10", "program": "dft", "energy_above_hull_meV_per_atom": 50, "band_gap_eV": 0.0, "magnetic_order": "none"}, "notes_on_the_results": {"notes": ["The remaining notes are on the crystal's structure and ground state.", "Another structure of this formula, one from Alexandria in space group R-3m, lies 23 meV per atom below the crystal."]}, "run_times": {"this_property": ["HSE06 single point with band energies (8 atoms, 98 k-points, bands at 4 k-points): 28 s on 16 vCPUs (Intel Xeon)."]}}